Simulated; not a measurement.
{"formula": "MoMn2SnN", "space_group": "P4/mmm", "property": "magnetocrystalline anisotropy and orbital moments", "method": {"name": "r²SCAN with spin–orbit coupling, in the projected form, by second variation, summed by tetrahedra, without the spins' canting", "program": "dft", "known_error": "On 20 ferromagnetic metals in our tests, given their measured structures and orders, it had the measured easy direction for 16 and the anisotropy constant within a factor of two for 10, but another order can reverse its sign. r²SCAN has no unique form for spins that can tilt. On 60 random magnets with small cells, in the DFT code but with smearing, older PAW data and coarser k-meshes, the spin–orbit part in its multicollinear form, which we trust less, differed from the projected form's by a median of 21%, and had the other sign for 6."}, "notes": ["In the calculated order, spins are opposed in all of the Mn–Mn pairs at 2.88 Å and in none at 4.07 Å. The real crystal's pattern can be another.", "The anisotropy is for 0 K, and includes the dipolar energy. We haven't tested the orbital moments against measurements.", "The remaining notes are on the crystal's structure and ground state.", "r²SCAN can give a metal moments that are too large, or that the real one lacks, and can choose the wrong order.", "r²SCAN's large moments on Mn made several metals' volumes over 5% too large in our tests."], "structure": {"cell": {"a": 4.07, "c": 4.137}, "sites": [["Mo", "1a", 0, 0, 0], ["Mn", "2e", 0, 0.5, 0.5], ["Sn", "1c", 0.5, 0.5, 0], ["N", "1b", 0, 0, 0.5]], "relaxed_in": "r²SCAN", "starting_structure": "a calculated one from the Alexandria database"}, "values": {"anisotropy_constant_MJ_per_m3": 0.62, "anisotropy_energy_meV_per_magnetic_atom": 0.13, "easy_axis": "c", "direction_is_clear_of_the_k_point_error": true, "orbital_moments_μB": {"spins along c": {"Mn": 0.023}, "spins along a": {"Mn": 0.032}}}, "ground_state": {"method": "r²SCAN", "program": "dft", "energy_above_hull_meV_per_atom": 68, "magnetic_order": "antiferromagnetic"}, "notes_on_the_results": {"notes": ["Spin–orbit coupling is added to the collinear state by second variation. In r²SCAN the spin moments within atomic spheres are Mn ±3.07 μB.", "The easy axis is c. Spins at right angles to it, along a, cost 0.132 meV per magnetic atom more, so K = 0.62 MJ/m³, to within about 0.07 from the k-points and how they are summed.", "In meV per magnetic atom, the energy along a less that along c is made of +0.062 from spin–orbit coupling in second variation with smearing, +0.028 from removing the smearing and +0.042 from the dipolar fields between the atoms (without a sample's shape). Half the change in each element's spin–orbit energy is Mo +0.148, Mn −0.108, Sn +0.018, N −0.001. That splits what two elements cause together equally between them, and would add up to the first part if second order were exact.", "Orbital moments are means over a site's atoms, projected on orthogonalised (Löwdin) atomic orbitals, in second variation, and positive where parallel to the atom's spin.", "The dipolar part is summed over the spin density of the run without spin–orbit coupling. It leaves out each atom's field on itself, taking an atom to be all the points that lie nearest to it. With touching spheres as the atoms, it would be +0.041 meV per magnetic atom, in place of +0.042.", "In its projected form, r²SCAN sees the spin density only along the direction that is being tested, so a tilt of the spins away from that direction has no exchange field. Symmetry lets the spins cant when they lie along some of these directions. The projected form leaves out the energy of that canting, which can exceed the whole anisotropy, and reverse its sign.", "The finest k-mesh has 10,935 points. The directions' energies are summed on it by tetrahedra, which have no smearing but converge more slowly with the k-mesh. The density, the spin and orbital moments and the elements' shares have a Gaussian smearing of 0.1 eV. The PAW data and the cutoff, of 561 eV, are the defaults of the DFT code."]}, "run_times": {"this_property": ["r²SCAN single point (10 atoms, 405 k-points, spin-polarised): 20 s on 4 vCPUs (Intel Xeon).", "NumPy and SciPy, dipolar sum over the spin density: 5 s on 4 vCPUs (Intel Xeon).", "r²SCAN single point with force-theorem magnetic anisotropy, continued from the converged state, 2 runs (10 atoms, 405 k-points, spin-polarised): 4.3 min (3,240-point k-mesh for the non-self-consistent bands) and 8.4 min (10,935-point k-mesh for the non-self-consistent bands) on 4 vCPUs (Intel Xeon).", "Together these used 52 vCPU-minutes."]}}